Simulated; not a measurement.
{"formula": "KFeMo2O8", "space_group": "P-3m1", "property": "phonon spectrum", "method": {"name": "harmonic phonons by finite displacements in r²SCAN+U", "program": "Our DFT code for the forces and phonopy 4.13 for the interpolation, with our own scripts for the force constants and sums", "known_error": "In our tests of r²SCAN, 11 of 136 crystals with a measured structure had an imaginary mode, and in 7 crystals whose lowest mode was at 20i to 73i cm⁻¹, VASP's lay within 9 cm⁻¹ of it."}, "notes": ["The force constants are from frozen waves at 6 distinct wavevectors, on a superlattice that is at least 11 Å across.", "Its magnetic state has less symmetry than its space group, as has any distortion that comes with it, which can split modes, and where it makes two kinds of one named point, the softer is listed.", "The LO–TO splitting is from Born charges and ε∞ found by perturbation theory in our DFT code with PBEsol+U, on the crystal as relaxed in PBEsol+U, with a U of 3.5 eV on Fe and 4.38 eV on Mo, so the longitudinal modes and the highest frequency are less sure than the rest.", "The zone's boundary is listed only where a wave doubles the cell.", "The dispersion's lines are in the reciprocal axes of the conventional cell, and run from Γ up to the wave that doubles the primitive cell. A point with * is interpolated, which is least sure for the lowest branches, and can make a real mode imaginary. At ζ = 0 the longitudinal modes have their shift for that direction. The moments make some equivalent directions unlike. Each line is only one of those, and its indices don't say which.", "A negative frequency is an imaginary one.", "The remaining notes are on the crystal's structure and ground state.", "In our tests on oxides, the gap in r²SCAN with a U missed measured ones by 0.5 eV on average, and was about as often too wide as too narrow.", "r²SCAN+U can choose the wrong magnetic order, or give one to a crystal that really has none."], "caution": "Some of these results are doubtful; see the notes after them.", "values": {"has_imaginary_modes": true, "most_imaginary_frequency_cm-1": -38, "most_imaginary_at": "A", "highest_frequency_cm-1": 991, "optical_frequencies_at_gamma_cm-1": [24, 65, 65, 70, 70, 132, 148, 148, 148, 149, 158, 160, 231, 231, 269, 300, 301, 338, 340, 349, 349, 362, 364, 364, 367, 774, 774, 799, 799, 884, 946, 973, 984], "frequencies_at_zone_boundary_cm-1": {"A": [-38, -38, 26, 42, 42, 54, 107, 108, 120, 120, 131, 144, 166, 166, 178, 239, 239, 266, 297, 298, 328, 329, 342, 344, 367, 376, 376, 408, 773, 773, 800, 800, 946, 972, 974, 984], "L": [-31, 60, 68, 84, 102, 104, 122, 131, 142, 149, 158, 158, 167, 201, 220, 229, 248, 261, 270, 281, 291, 330, 333, 352, 356, 359, 370, 378, 776, 800, 830, 891, 893, 960, 969, 985], "M": [41, 45, 48, 68, 78, 113, 118, 127, 138, 149, 165, 169, 180, 200, 217, 238, 244, 262, 270, 279, 291, 326, 334, 345, 357, 361, 374, 389, 777, 800, 824, 884, 909, 960, 966, 990]}, "dispersion_cm-1": {"(ζ, 0, 0)": {"ζ = 0": [0, 0, 0, 24, 65, 65, 70, 71, 132, 148, 149, 149, 151, 158, 160, 231, 269, 282, 301, 331, 338, 340, 349, 349, 362, 364, 367, 367, 774, 774, 799, 883, 946, 947, 973, 984], "ζ = 1/4*": [29, 40, 49, 72, 74, 85, 106, 108, 125, 136, 156, 160, 165, 172, 175, 236, 263, 279, 286, 306, 321, 341, 341, 345, 351, 358, 371, 385, 775, 798, 800, 885, 923, 959, 969, 988], "ζ = 1/2": [41, 45, 48, 68, 78, 113, 118, 127, 138, 149, 165, 169, 181, 200, 217, 238, 244, 263, 270, 279, 294, 326, 334, 345, 355, 361, 374, 389, 777, 800, 824, 884, 909, 960, 966, 991]}, "(ζ, ζ, 0)": {"ζ = 0": [0, 0, 0, 24, 65, 65, 70, 71, 132, 148, 149, 149, 151, 158, 160, 231, 269, 282, 301, 331, 338, 340, 349, 349, 362, 364, 367, 367, 774, 774, 799, 883, 946, 947, 973, 984], "ζ = 1/3*": [21, 66, 66, 113, 113, 117, 118, 119, 139, 140, 155, 161, 193, 203, 203, 249, 252, 252, 272, 295, 295, 302, 341, 341, 342, 364, 365, 394, 793, 793, 827, 894, 894, 962, 962, 989], "ζ = 1/2": [41, 45, 48, 68, 78, 113, 118, 127, 138, 149, 165, 169, 181, 200, 217, 238, 244, 263, 270, 279, 294, 326, 334, 345, 355, 361, 374, 389, 777, 800, 824, 884, 909, 960, 966, 991]}, "(0, 0, ζ)": {"ζ = 0": [0, 0, 0, 24, 65, 65, 70, 70, 132, 148, 148, 149, 149, 158, 173, 231, 231, 272, 300, 301, 338, 340, 349, 349, 364, 364, 367, 403, 774, 774, 799, 799, 946, 965, 973, 984], "ζ = 1/4*": [-4, -1, 25, 33, 33, 37, 97, 97, 130, 130, 132, 151, 162, 162, 176, 235, 235, 269, 299, 299, 335, 337, 343, 343, 367, 371, 371, 406, 773, 773, 799, 799, 946, 968, 974, 984], "ζ = 1/2": [-38, -38, 26, 42, 42, 54, 107, 108, 120, 120, 131, 144, 166, 166, 178, 239, 239, 266, 297, 298, 328, 329, 342, 344, 367, 376, 376, 408, 773, 773, 800, 800, 946, 972, 974, 984]}}, "density_of_states": {"bin_width_cm-1": 50, "percent_of_modes": [4, 10, 14, 11, 5, 10, 11, 11, 0, 0, 0, 0, 0, 0, 0, 6, 3, 3, 2, 8], "percent_imaginary": 0.7}, "mean_frequency_cm-1": null, "zero_point_energy_meV_per_atom": null, "vibrational_entropy_J_per_K_mol_atoms": null, "isochoric_heat_capacity_J_per_K_mol_atoms": null}, "structure": {"cell": {"a": 5.693, "c": 7.061}, "sites": [["K", "1a", 0, 0, 0], ["Fe", "1b", 0, 0, 0.5], ["Mo", "2d", "1/3", "2/3", 0.252], ["O", "2d", "1/3", "2/3", 0.0081], ["O", "6i", 0.162, 0.838, 0.331]], "relaxed_in": "r²SCAN+U (U = 2.5 eV on Fe and 2.7 eV on Mo)", "starting_structure": "a calculated one from the Materials Project"}, "ground_state": {"method": "r²SCAN+U", "program": "our DFT code", "energy_above_hull_meV_per_atom": 0, "magnetic_order": "antiferromagnetic"}, "notes_on_the_results": {"notes": ["There are imaginary modes at 3 of the 6 wavevectors that were calculated. The lowest calculated mode is 38i cm⁻¹ at A. It has 56% of its kinetic energy on O, 32% on K and 12% on Mo. K moves furthest. So the crystal would distort at 0 K, unless zero-point motion prevents it. Heat can make such a structure stable, which harmonic phonons can't show.", "The optical frequencies at Γ are without the shift of the longitudinal modes, which takes none above the highest.", "The sums over the modes don't count as values, since they need every mode to be real. With every imaginary mode, which is 0.7% of all, taken as a real one of the same size, the sums over the zone give a mean frequency of 361 cm⁻¹, a zero-point energy of 67.1 meV per atom, and at 298 K an entropy of 24.3 and a heat capacity of 19.0 J/(K·mol of atoms). The lowest gap in the spectrum runs from 220 to 229 cm⁻¹.", "The forces are those of its calculated antiferromagnetic order at 0 K."]}, "run_times": {"this_property": ["Our DFT code, r²SCAN+U single point, 101 runs (spin-polarised): from 28 s (24 atoms, 64 k-points) to 90 s (48 atoms, 32 k-points) on 16 vCPUs (AMD EPYC), summing to 94 min.", "Our DFT code, PBEsol+U single point (24 atoms, 24 k-points, spin-polarised): 15 s on 4 vCPUs (AMD EPYC).", "Our DFT code, PBEsol+U single point (24 atoms, 108 k-points, spin-polarised): 14 s on 16 vCPUs (AMD EPYC).", "Our DFT code, PBEsol+U relaxation (24 atoms, 24 k-points, spin-polarised, 5 steps): 11 s on 16 vCPUs (AMD EPYC).", "Our DFT code, PBEsol+U single point with band energies, 2 runs (24 atoms, 108 k-points, spin-polarised): 21 s (bands at 42 k-points) and 33 s (bands at 75 k-points) on 16 vCPUs (AMD EPYC).", "Our DFT code, PBEsol+U DFPT permittivity and Born charges with their ground state (24 atoms, 45 k-points, further k-points of its own for the field's response, spin-polarised): 57 s on 16 vCPUs (AMD EPYC).", "phonopy, phonon spectrum and thermal properties from given force constants (12 atoms): 15 s on 4 vCPUs (Intel Xeon).", "phonopy, phonon density of states from given force constants (12 atoms): 7 s on 4 vCPUs (Intel Xeon).", "phonopy, phonon dispersion from given force constants (12 atoms): 2 s on 4 vCPUs (Intel Xeon).", "Together these used 26 vCPU-hours."]}}